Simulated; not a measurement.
{"formula": "Cd4OF6", "space_group": "P4_2/nmc", "property": "Seebeck coefficient against doping and temperature", "of": {"carriers": "electrons"}, "method": {"name": "Boltzmann equation at a constant relaxation time, on HSE06's bands with spin–orbit coupling, as our own script fitted them to its levels and r²SCAN's", "program": "The DFT code and BoltzTraP2 26.3.1", "known_error": "In our only tests with gaps over 1 eV in r²SCAN, on three oxides and TiCoSb, whose gaps reach 2.2 eV, it fell short of all 14 measured coefficients, typically by a third."}, "notes": ["BoltzTraP2 interpolated the bands from 58 k-points that symmetry leaves distinct, and misses further points near the edges by about 2 meV.", "Each mass is that of one parabolic band with as many electrons and the same conductivity or Seebeck coefficient.", "The values without an axis are for grains of all orientations side by side.", "While one sign of carrier conducts, the coefficient depends on how the relaxation time changes with energy, and not on its length. The second set of values has scattering in proportion to the density of states, which in doped crystals missed measurements by more, nearly always falling short, and sometimes had the wrong sign.", "The highest power factor is sought among the dopings of 10¹⁷ to 10²¹ per cm³ that give the coefficient the carriers' own sign, and leave the Fermi level within 0.5 eV of the gap.", "Doping only moves the Fermi level in the static crystal's bands, which is crude at 10²¹ per cm³. Phonon drag and polarons are left out, and whether the crystal can be so doped or so heated isn't calculated.", "The remaining notes are on the crystal's structure and ground state.", "The gap of an oxide of Zn, Cd, In or tetravalent Sn in r²SCAN is often half the real one."], "caution": "Some of these results are doubtful; see the notes after them.", "values": {"net_doping_per_cm3": [1e+18, 1e+19, 1e+20, 1e+21], "seebeck_coefficient_microvolt_per_K": {"300 K": [-371, -184, -54, null], "600 K": [-461, -267, -101, null], "900 K": [-514, -318, -140, null]}, "seebeck_coefficient_with_scattering_by_density_of_states_microvolt_per_K": {"300 K": [-323, -144, -34, null], "600 K": [-413, -221, -69, null], "900 K": [-465, -271, -101, null]}, "seebeck_coefficient_by_axis_microvolt_per_K": {"a": {"300 K": [-371, -184, -53, null], "600 K": [-461, -266, -101, null], "900 K": [-514, -318, -140, null]}, "c": {"300 K": [-371, -184, -54, null], "600 K": [-461, -267, -102, null], "900 K": [-514, -318, -140, null]}}, "conductivity_over_relaxation_time_1e18_per_ohm_m_s": {"300 K": [0.072, 0.72, 6.9, null], "600 K": [0.071, 0.7, 6.8, null], "900 K": [0.069, 0.69, 6.7, null]}, "conductivity_over_relaxation_time_by_axis_1e18_per_ohm_m_s": {"a": {"300 K": [0.073, 0.72, 7.0, null], "600 K": [0.071, 0.71, 6.9, null], "900 K": [0.07, 0.7, 6.8, null]}, "c": {"300 K": [0.07, 0.7, 6.7, null], "600 K": [0.069, 0.69, 6.6, null], "900 K": [0.067, 0.67, 6.5, null]}}, "fermi_level_above_the_conduction_band_bottom_eV": {"300 K": [-0.04, 0.03, 0.19, null], "600 K": [-0.15, -0.02, 0.18, null], "900 K": [-0.27, -0.08, 0.17, null]}, "conductivity_mass_in_electron_masses": {"300 K": [0.39, 0.39, 0.41, null], "600 K": [0.4, 0.4, 0.42, null], "900 K": [0.41, 0.41, 0.42, null]}, "seebeck_mass_in_electron_masses": {"300 K": [0.39, 0.39, 0.39, null], "600 K": [0.39, 0.39, 0.39, null], "900 K": [0.39, 0.39, 0.4, null]}, "highest_power_factor_over_relaxation_time_1e10_W_per_m_K2_s": {"300 K": 2.6, "600 K": 7.2, "900 K": 13}, "doping_at_that_power_factor_per_cm3": {"300 K": 2e+19, "600 K": 6e+19, "900 K": 1e+20}, "seebeck_coefficient_at_that_power_factor_microvolt_per_K": {"300 K": -130, "600 K": -131, "900 K": -130}, "gap_of_these_bands_eV": 3.69}, "structure": {"origin_choice": 2, "cell": {"a": 7.508, "c": 5.411}, "sites": [["Cd", "8g", 0.25, 0.002, 0.053], ["O", "2a", 0.75, 0.25, 0.75], ["F", "4d", 0.25, 0.25, 0.3232], ["F", "8f", 0.5372, 0.4628, 0.25]], "relaxed_in": "r²SCAN", "starting_structure": "a measured one from the Crystallography Open Database"}, "ground_state": {"method": "r²SCAN", "program": "dft", "energy_above_hull_meV_per_atom": 0, "magnetic_order": "none"}, "notes_on_the_results": {"notes": ["The bands are r²SCAN's, corrected by a fit to HSE06's own levels at 36 k-points. Near the edges the fit misses a point that is left out of it by about 1 meV, on average.", "The bands have a gap of 3.69 eV, against a gap of 2.49 eV in r²SCAN with spin–orbit coupling.", "Within 0.3 eV of their bottom, the conduction bands have minima at Γ (one valley).", "A null Seebeck coefficient at one doping is where the Fermi level would lie over 0.5 eV beyond the gap, which wasn't calculated.", "The remaining notes are on the crystal's structure and ground state.", "Learned potentials relaxed some other structures of this formula and put them higher, and DFT didn't calculate them, so one may still be lower."]}, "run_times": {"this_property": ["r²SCAN+SOC single point with band energies, 4 runs (22 atoms, 45 k-points): from 20 s (bands at 6 k-points) to 51 s (bands at 24 k-points) on 16 vCPUs (Intel Xeon), summing to 2.6 min.", "Gaussian-process model of a hybrid's correction to the bands, 3 runs: 1 s each on 4 vCPUs (AMD EPYC), summing to 3 s.", "HSE06+SOC single point with band energies, 5 runs (22 atoms, 3×3×3 k-mesh, bands at 6 k-points, light settings): 3.6 to 5.5 min each on 16 vCPUs (Intel Xeon), summing to 22 min.", "BoltzTraP2, band interpolation and Boltzmann transport (22 atoms, 7 bands, 58 irreducible k-points): 4 s on 4 vCPUs (AMD EPYC).", "BoltzTraP2, band interpolation and search for valleys (22 atoms, 7 bands, 58 irreducible k-points): 2 s on 4 vCPUs (AMD EPYC).", "Together these used 6.6 vCPU-hours."]}}